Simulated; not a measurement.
{"material": "amorphous In₅₇Ga₃₃Zn₁₀ oxide", "nominal_atomic_percent": {"Ga": 13.47, "In": 23.27, "O": 59.18, "Zn": 4.08}, "how_its_cells_were_made": "The learned potential PET-MAD-S 1.6 cooled 6 melts of about 100 atoms (starting temperature 2900 to 3500 K) at 64 to 78 K/ps, with its pressure corrected to DFT's, to 45% of their starting temperature, and then to 300 K in a few ps. VASP, in r²SCAN+rVV10 without spin, then relaxed each glass's atoms and volume at 0 K. Springs kept the hot anions from pairing. So fast a quench leaves more disorder than a real glass has, and the composition may really crystallise or unmix.", "cell": "Number 5 of 6. One cell's values scatter about the glass's.", "atoms_in_the_cell": {"Ga": 13, "In": 23, "O": 58, "Zn": 4}, "structure": {"method": "A learned potential's quench, last relaxed in r²SCAN+rVV10 by our DFT code.", "cubic_cell_side_angstrom": 10.766, "positions_angstrom": {"Ga": [[4.72, 1.22, 1.71], [2.43, 1.52, 4.08], [6.24, 7.26, 1.01], [9.93, 1.62, 7.34], [9.07, 1.23, 1.45], [7.19, 2.76, 3.69], [7.02, 9.99, 2.66], [7.99, 4.32, 6.47], [0.69, 2.06, 9.71], [10.34, 4.74, 8.84], [2.05, 3.02, 1.45], [5.02, 6.51, 4.41], [4.52, 9.18, 6.16]], "In": [[0.15, 6.47, 6.3], [1.79, 3.06, 6.9], [0.42, 7.93, 3.52], [1.51, 10.01, 6.23], [2.37, 5.18, 9.74], [5.07, 4.44, 1.51], [2.45, 4.98, 4.29], [3.22, 8.03, 0.15], [4.59, 2.95, 9.42], [10.73, 5.5, 1.09], [1.32, 10.4, 1.14], [4.69, 5.94, 7.79], [9.02, 8.82, 0.89], [9.41, 9.68, 8.23], [6.96, 0.99, 6.82], [4.92, 3.31, 6.05], [3.72, 9.35, 2.99], [8.3, 6.06, 3.31], [3.35, 10.74, 9.29], [7.93, 6.4, 8.73], [6.22, 9.0, 8.63], [9.85, 0.43, 4.36], [7.77, 8.47, 5.49]], "O": [[0.1, 3.11, 8.14], [5.18, 7.81, 7.25], [6.86, 7.54, 10.07], [6.89, 5.62, 1.67], [2.45, 1.81, 9.0], [7.71, 10.69, 1.06], [9.28, 5.39, 7.32], [4.22, 5.37, 3.18], [0.33, 9.63, 4.61], [0.68, 4.02, 10.37], [9.89, 7.22, 2.03], [6.04, 2.71, 2.24], [0.93, 1.71, 0.75], [10.13, 10.45, 1.78], [9.04, 0.16, 6.43], [3.31, 2.22, 2.57], [7.37, 8.26, 2.06], [8.37, 2.62, 7.08], [0.91, 5.95, 8.26], [0.35, 8.57, 7.36], [1.42, 6.72, 0.08], [3.35, 3.81, 0.36], [4.24, 8.18, 4.64], [8.03, 8.16, 7.54], [6.77, 6.93, 4.5], [7.42, 10.73, 8.74], [5.28, 2.05, 7.66], [8.19, 9.91, 4.04], [0.78, 1.25, 6.39], [9.48, 7.15, 4.84], [0.7, 4.36, 5.45], [9.67, 8.35, 9.81], [3.36, 10.67, 1.27], [5.98, 4.23, 10.34], [8.71, 1.81, 3.2], [3.04, 2.92, 5.2], [6.25, 2.07, 5.1], [1.89, 8.62, 2.18], [9.42, 4.5, 2.4], [1.39, 4.43, 2.47], [0.64, 1.79, 3.66], [8.52, 2.35, 0.13], [6.21, 9.92, 6.2], [4.35, 5.33, 5.75], [7.82, 4.29, 4.63], [10.3, 0.74, 8.98], [3.28, 9.97, 7.27], [9.11, 5.32, 10.12], [5.15, 1.34, 10.63], [1.64, 6.85, 4.83], [3.97, 6.46, 9.66], [4.61, 7.74, 1.65], [6.63, 5.09, 7.53], [4.65, 9.34, 9.89], [1.79, 9.43, 10.05], [5.4, 10.7, 2.9], [2.96, 10.63, 4.59], [3.37, 4.17, 8.03]], "Zn": [[10.6, 3.58, 3.67], [7.79, 4.13, 0.37], [0.74, 7.86, 9.25], [7.06, 1.08, 10.29]]}}, "density": {"method": "The volume that VASP's r²SCAN+rVV10 gave after the learned potential's quench.", "known_error": "It was 4% from the measured density (root mean square) in 45 oxide glasses and dense films.", "g_per_cm3": 6.3}, "thermal_conductivity": {"method": "Calculated by the harmonic theory of Allen and Feldman, in r²SCAN+rVV10 without spin, by our plane-wave PAW DFT code. That relaxed the cell's atoms again at its volume, to 0.003 eV/Å, and found its force constants by perturbation theory, at 500 eV and Γ. They were interpolated to 4×4×4 wavevectors, with the long-ranged forces of the Born charges. A mode's diffusivity sums its couplings to the others by the heat flux, and we gave that sum's delta function a Gaussian's standard deviation of 1 meV, which is four spacings of the lower half of the modes. The modes have Bose–Einstein statistics, and the structure is frozen at every temperature. Anharmonicity, the long free paths of sound waves, any electrons' heat and a film's interfaces are left out.", "known_error": "It usually reads low, and it failed its check on films. For about 55 bulk oxide glasses at room temperature, it gave a median 0.8 of the measured value, and 0.65 to 1.1 for eight in ten. About a quarter of those were measured as diffusivities, which we multiplied by our own heat capacities. For 19 oxide and nitride films the median was 0.8 too, but that range was 0.5 to 1.6, and it predicted the changes between one laboratory's films no better than assuming none. In–Zn and In–Ga–Zn oxides read 0.45 to 0.75, and no oxide of Hf or Zr could be checked. Other temperatures are nearly unchecked, and the cold values can be much lower still, as Si₃N₄'s was at 100 K.", "at_300_k_w_per_m_k": 0.781, "along_x_y_and_z_at_300_k_w_per_m_k": [0.827, 0.754, 0.762], "by_temperature_w_per_m_k": {"100 K": 0.455, "150 K": 0.589, "200 K": 0.679, "250 K": 0.739, "300 K": 0.781, "400 K": 0.831, "500 K": 0.858, "600 K": 0.874}}, "dielectric_response": {"method": "Perturbation theory in r²SCAN+rVV10 by our DFT code, on a shifted 2×2×2 mesh, with the ions' part from the harmonic modes at Γ. One soft mode can dominate that part in a cell.", "known_error": "These weren't themselves checked against measurements. In 356 oxide cells both constants were a median 2% above those of a method in VASP, whose static constant erred by about 25% against measured oxides. That one was 1.6 to 1.8 times too high for five of nine films with much La or Zr, and only 0.4 to 0.6 of the four highest measured constants, those of Nb₂O₅, SrTa₂O₆, LaLuO₃ and a bismuth borate.", "electronic_dielectric_constant": 4.2, "static_dielectric_constant": 14.1, "mean_born_charges_e": {"Ga": 2.94, "In": 3.23, "O": -2.09, "Zn": 2.19}}, "run_times": ["r²SCAN+rVV10 relaxation, perturbation theory with a field and Allen–Feldman sums in our DFT code (98 atoms): 756 s on 16 vCPUs (AMD EPYC)."]}